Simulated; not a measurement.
{"formula": "VWRu", "space_group": "P4/nmm", "property": "orbital make-up of the electronic states", "method": {"name": "r²SCAN, with Löwdin's projections of the states", "program": "our DFT code", "known_error": "In our tests on 61 crystals, our DFT code and VASP agreed within 0.05 eV on a centre and 1 point on a share nine times in ten, but another choice of orbitals often changes a share by 10 to 60% of itself, and typically moves a centre by 0.1 eV, or by 0.3 for an early metal's d and 0.7 for a metal's p."}, "notes": ["Our DFT code projects the states on free atoms' orbitals, made orthogonal by Löwdin's method, and our own script averages over energy, so counts and shares are approximate.", "A shell's centre is the mean energy of the middle 80% of its filled states, over all its element's atoms, and its marks are the means around their 10% and 90% points. Its count includes its share of the bonds, so a formally empty shell has one too.", "Energies are from the Fermi level, and states are counted down to −12 eV, or −17 for V 3d and W 5d. A shell may have gaps between its marks, so its centre is a mean and needn't be a level. Weight in a distant band can pull a mark far out, and the centre too.", "Densities of states are of both spins, and are converged to about 5%, except beside narrow peaks and in dips. Those at the Fermi level are averaged over about 0.1 eV, so beside a steep edge they take in its tail.", "The rest of the states lies in shells that aren't named, such as most elements' outer s, or in no orbital, as between the atoms. Most metals' empty p shells aren't projected on, so their neighbours' counts and shares take in part of that weight.", "These states are calculated without spin–orbit coupling, which would split W 5d."], "values": {"filled_shells": {"V 3d": {"electrons_per_atom": 3.8, "centre_eV": -2.46, "lower_mark_eV": -4.6, "upper_mark_eV": -0.8}, "W 5d": {"electrons_per_atom": 5.0, "centre_eV": -2.85, "lower_mark_eV": -5.0, "upper_mark_eV": -0.9}, "Ru 4d": {"electrons_per_atom": 7.3, "centre_eV": -3.0, "lower_mark_eV": -4.8, "upper_mark_eV": -0.9}}, "states_at_the_fermi_level_per_eV_per_atom": 0.59, "mean_states_per_eV_per_atom_in_ranges_from_the_fermi_level": {"−1.5 to 0 eV": 0.85, "−0.3 to 0 eV": 0.6, "0 to 0.3 eV": 0.69, "0 to 1.5 eV": 0.95}, "shares_at_the_fermi_level_percent": {"Ru 4d": 44, "V 3d": 30, "W 5d": 14, "the rest": 13}, "states_at_the_fermi_level_per_eV_per_atom_of_its_element": {"V 3d": 0.52, "W 5d": 0.24, "Ru 4d": 0.78}}, "structure": {"origin_choice": 2, "cell": {"a": 3.042, "c": 9.28}, "sites": [["V", "2c", 0.25, 0.25, 0.2421], ["W", "2c", 0.25, 0.25, 0.5845], ["Ru", "2c", 0.25, 0.25, 0.9005]], "relaxed_in": "r²SCAN", "starting_structure": "a calculated one from the Alexandria database"}, "ground_state": {"method": "r²SCAN", "program": "our DFT code", "energy_above_hull_meV_per_atom": 101, "magnetic_order": "none"}, "notes_on_the_results": {"notes": ["Within 1.5 eV of the Fermi level the density of states, per eV and atom and averaged over about 0.1 eV, is highest (1.36) at the upper end of that range. Within 1.5 eV of the Fermi level it is lowest (0.58) at −0.10 eV."]}, "run_times": {"this_property": ["Our DFT code, r²SCAN single point with density of states (6 atoms, 576 k-points, 3,388-point k-mesh for the density of states): 33 s on 4 vCPUs (Intel Xeon)."]}}